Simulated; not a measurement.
{"formula": "Lu2O2(CO3)", "space_group": "Fmm2", "property": "refractive index and optical absorption", "method": {"name": "r²SCAN by independent particles, moved to HSE06's gap, without excitons, local fields, phonons or spin–orbit coupling", "program": "dft", "known_error": "In our tests on 54 crystals with direct gaps over 1.2 eV, it missed the refractive index measured below the gap by 3% on average, while Abbe numbers were about a quarter too high, and absorption near the edge was often only half the measured."}, "notes": ["Local fields, which are strong in a molecule or a molecular ion, would lower the index most along its bonds, and can halve the birefringence, though they hardly changed a carbonate's.", "r²SCAN puts lutetium's filled 4f level too high, so it may form the valence top here or mix into it, where a real crystal's doesn't.", "Coordinates of k are in the reciprocal axes of the conventional cell.", "The remaining notes are on the crystal's structure and ground state.", "The gap in r²SCAN is typically 20 to 30% too narrow, by our tests."], "caution": "Some of these results are doubtful; see the notes after them.", "structure": {"cell": {"a": 5.411, "b": 13.231, "c": 5.166}, "sites": [["Lu", "8c", 0, 0.1674, 0], ["C", "4a", 0, 0, 0.4377], ["O", "4a", 0, 0, 0.1826], ["O", "8b", 0.25, 0.25, 0.2511], ["O", "8c", 0, 0.0846, 0.5561]], "relaxed_in": "r²SCAN", "starting_structure": "a calculated one, made by putting other elements into a structure from the Materials Project or the Crystallography Open Database and relaxing it with the learned potential PET-OMat"}, "values": {"refractive_index_at_long_wavelengths": 1.87, "electronic_permittivity": 3.49, "refractive_index_at_589_nm": 1.89, "refractive_index_at_589_nm_by_polarisation": {"along a": 1.83, "along b": 1.9, "along c": 1.93}, "birefringence_at_long_wavelengths": 0.095, "birefringence_at_589_nm": 0.1, "abbe_number": 57, "onset_of_direct_absorption_at_1_per_μm_eV": 6.12, "onset_above_band_gap_eV": 0.21, "onset_of_direct_absorption_at_10_per_μm_eV": 7.26, "direct_absorption_at_589_nm_per_μm": 0, "efficiency_of_an_ideal_solar_cell_0.5_μm_thick_by_direct_absorption_percent": 0.0}, "ground_state": {"method": "r²SCAN", "program": "dft", "energy_above_hull_meV_per_atom": 30, "magnetic_order": "none"}, "notes_on_the_results": {"notes": ["Every transition is moved up by 1.22 eV, which makes the least direct gap 5.92 eV, as in HSE06. That is also its band gap, to within 0.02 eV.", "The transition across r²SCAN's least direct gap, at a point near k = (0.42, 0, 0), is weak: its Kane energy 2|p|²/m is 0.06 eV, as a mean over polarisations (0.00 along a, 0.00 along b and 0.18 along c). The first transition at that point whose mean Kane energy is 1 eV or more lies 1.57 eV higher.", "Some polarisation reaches 1 per μm at 6.01 eV, and at 6.79 eV all of them do, a spread of 0.78 eV. By axis, it is first reached at 6.74 eV along a, 6.79 eV along b and 6.01 eV along c.", "Up to 13 eV, the mean ε₂, smoothed by 0.1 eV, has peaks of 5.3 at 9.3 eV, 4.6 at 11.1 eV and 5.3 at 12.2 eV.", "Spin–orbit coupling, which is left out, narrows the band gap by 0.07 eV, and may move the onsets by as much.", "The onsets share the error of HSE06's gap. In our tests on crystals other than halides to which it gave 4 to 6 eV, HSE06 missed 14 measured band gaps by 0.4 eV on average, nearly always too narrow, and 28 edges of absorption by as much, either way.", "The remaining notes are on the crystal's structure and ground state.", "The crystal lies 30 meV per atom above another structure of this formula, one built by analogy with a form of Dy₂CO₅, in space group Cmcm."]}, "run_times": {"this_property": ["HSE06 single point with band energies (8 atoms, 75 k-points, bands at 7 k-points): 12 s on 16 vCPUs (Intel Xeon).", "r²SCAN single point with independent-particle optics (8 atoms, 189 k-points, 74 bands, k·p interpolation between the k-points): 58 s on 4 vCPUs (Intel Xeon).", "r²SCAN single point with independent-particle optics (8 atoms, 189 k-points, 1 k-point for the optics, 25 empty bands): 31 s on 4 vCPUs (Intel Xeon).", "Together these used 9.1 vCPU-minutes."]}}